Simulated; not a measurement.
{"series": "Silicides of one structure (A15) with 25% Si", "what_changes": "the metal", "about": "These values are gathered from the members' own records, and the series may have further members that aren't given here. A pair of members is compared in the methods that have both. The methods disagree on it if two put it in opposite orders, each by more than any stated margin, and it's otherwise too close to tell if one is within that margin. Signs are counted likewise. A percentage is null where the mean size is within the margin. Agreement between methods doesn't show that they're right.", "quantities": [{"quantity": "the mean ρλ at 295 K, in 1e-16 Ω m²", "methods_and_checks": ["Plane-wave PAW DFT in our DFT code, on perfect crystals, each at its functional's own 0 K lattice."], "members": [{"member": "Cu (fcc), as the reference", "r²SCAN": 6.57, "PBEsol": 6.52, "RPBE": 6.92, "r²SCAN with spin–orbit coupling": 6.58, "LAK": 6.59, "TASK": 6.57, "HSE06": 6.58, "r²SCAN in VASP": 6.57}, {"member": "Cr3Si (A15)"}, {"member": "Mo3Si (A15)", "note": "In HSE06 the program warned of a possible lower state, with a gap or unpaired spins, though true metals can get that warning too. A search of the primitive cell found none.", "r²SCAN": 9.61, "PBEsol": 9.61, "RPBE": 9.81, "r²SCAN with spin–orbit coupling": 9.71, "LAK": 9.52, "TASK": 9.59, "HSE06": 9.63}, {"member": "V3Si (A15)"}]}, {"quantity": "the bulk's mean phonon-limited resistivity at 295 K, in µΩ cm", "methods_and_checks": [{"for": ["Cu (fcc), as the reference"], "about": "Plane-wave PAW DFT in our DFT code, on perfect crystals, each at its functional's own 0 K lattice. The linearised Boltzmann equation was solved with harmonic phonons and their couplings from density-functional perturbation theory. It leaves out thermal expansion, anharmonicity, defects, and scattering by other electrons or by spins. A mean resistivity is that of the mean conductivity. A mean free path is the Fermi surface's ρλ over the resistivity, unless it's weighted by the current. This method passed its lab check on elemental metals. At room temperature the main method differed from the measured phonon-limited resistivities of 7 nonmagnetic cubic metals by 8% on average (6 too low), and gave no value for one hexagonal one. In the one magnet, whose scattering by spins it leaves out, it was 55% too low. It differed from less certain values for Ru by 13% on average (all too low)."}, {"for": ["Cr3Si (A15)", "Mo3Si (A15)", "V3Si (A15)"], "about": "Plane-wave PAW DFT in our DFT code, on perfect crystals, each at its functional's own 0 K lattice. The linearised Boltzmann equation was solved with harmonic phonons and their couplings from density-functional perturbation theory. It leaves out thermal expansion, anharmonicity, defects, and scattering by other electrons or by spins. A mean resistivity is that of the mean conductivity. A mean free path is the Fermi surface's ρλ over the resistivity, unless it's weighted by the current. This method missed its lab check. At room temperature the main method differed from the measured phonon-limited resistivities of 10 compounds by a factor of 1.6 on average (7 too low). Studies of one compound can differ by 70%. It differed from 16 less certain values, most of which include defects' resistance, by a factor of 1.9 on average (15 too low)."}], "members": [{"member": "Cu (fcc), as the reference", "r²SCAN": 1.66, "PBEsol": 1.62, "RPBE": 1.87}, {"member": "Cr3Si (A15)"}, {"member": "Mo3Si (A15)", "r²SCAN": 13.0, "PBEsol": 12.5, "RPBE": 14.3, "r²SCAN with spin–orbit coupling": 13.2}, {"member": "V3Si (A15)"}]}, {"quantity": "the mean resistivity of a 10 nm square line with diffuse walls at 295 K, in µΩ cm", "methods_and_checks": ["Plane-wave PAW DFT in our DFT code, on perfect crystals, each at its functional's own 0 K lattice. Each film or square line is a flawless single crystal at 295 K, with the bulk's bands, and with walls that are assumed to scatter every electron diffusely. Grain boundaries, liners, surface states and confinement are left out, so the narrowest widths only show that model's limit. It's solved in the relaxation-time approximation, in which each state takes the transport time of the nearest patch of the Fermi surface in the bulk's full Boltzmann solution for scattering by phonons. A mean is over 192 evenly spread orientations, as for long grains in series. This model passed its lab check on elemental metals' films. With diffuse faces the main method differed from 16 measured rises in resistivity of thin single-crystal films, of 6 elemental metals and nearly all from one laboratory, by 39% on average (12 too low), where our limit for passing is 50%, and gave about half of the one magnet's. It differed from 12 less certain values by a factor of 1.5 on average. An earlier study of this model missed a stricter limit on more films. Lines are unchecked. No compound has a firm check."], "members": [{"member": "Cu (fcc), as the reference", "r²SCAN": 8.12, "PBEsol": 8.03, "RPBE": 8.68}, {"member": "Cr3Si (A15)"}, {"member": "Mo3Si (A15)", "r²SCAN": 21.9, "PBEsol": 21.4, "RPBE": 23.4, "r²SCAN with spin–orbit coupling": 22.2}, {"member": "V3Si (A15)"}]}]}